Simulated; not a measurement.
{"formula": "CrFeRu2", "space_group": "P4/mmm", "property": "magnetocrystalline anisotropy and orbital moments", "method": {"name": "r²SCAN with spin–orbit coupling, in the projected form, by second variation, summed by tetrahedra", "program": "dft", "known_error": "On 20 ferromagnetic metals in our tests, given their measured structures and orders, it had the measured easy direction for 16 and the anisotropy constant within a factor of two for 10, but another order can reverse its sign. r²SCAN has no unique form for spins that can tilt. On 60 random magnets with small cells, in the DFT code but with smearing, older PAW data and coarser k-meshes, the spin–orbit part in its multicollinear form, which we trust less, differed from the projected form's by a median of 21%, and had the other sign for 6. In the projected form, second variation came within 10% of self-consistent runs for 56 of the 58 of those that had both."}, "notes": ["In the calculated order, spins are opposed in all of the Cr–Fe pairs at 2.67 Å and in none of the Cr–Cr pairs at 3.64 Å. The real crystal's pattern can be another.", "The anisotropy is for 0 K, and includes the dipolar energy. We haven't tested the orbital moments against measurements.", "The remaining notes are on the crystal's structure and ground state.", "r²SCAN puts the magnetic metals Cr, Fe and Co too low in energy beside many of their compounds, so one that has been made can seem unstable, most of all where that element is among its competing phases.", "r²SCAN can give a metal moments that are too large, or that the real one lacks, and can choose the wrong order."], "values": {"anisotropy_constant_MJ_per_m3": -0.73, "anisotropy_energy_meV_per_magnetic_atom": -0.12, "easy_plane_at_right_angles_to": "c", "direction_is_clear_of_the_k_point_error": true, "spin_magnetisation_T": 0.18, "orbital_moments_μB": {"spins along c": {"Cr": -0.005, "Fe": 0.056, "Ru": 0.029}, "spins along a": {"Cr": -0.003, "Fe": 0.065, "Ru": 0.019}}}, "structure": {"cell": {"a": 3.783, "c": 3.64}, "sites": [["Cr", "1a", 0, 0, 0], ["Fe", "1c", 0.5, 0.5, 0], ["Ru", "2e", 0, 0.5, 0.5]], "relaxed_in": "r²SCAN", "starting_structure": "a calculated one from the Alexandria database"}, "ground_state": {"method": "r²SCAN", "program": "dft", "energy_above_hull_meV_per_atom": 99, "magnetic_order": "ferrimagnetic"}, "notes_on_the_results": {"notes": ["Spin–orbit coupling is added to the collinear state by second variation. In r²SCAN the spin moments within atomic spheres are Cr −2.62, Fe 2.77, Ru 0.45 μB. The magnetic atoms are taken to be those of Cr and Fe.", "The spins lie in the plane at right angles to c. Along c they cost 0.119 meV per magnetic atom more, so K = −0.73 MJ/m³, to within about 0.04 from the k-points and how they are summed.", "In meV per magnetic atom, the energy along a less that along c is made of −0.178 from spin–orbit coupling in second variation with smearing, +0.011 from removing the smearing and +0.048 from the dipolar fields between the atoms (without a sample's shape). Half the change in each element's spin–orbit energy is Cr +0.023, Fe −0.127, Ru −0.063. That splits what two elements cause together equally between them, and would add up to the first part if second order were exact.", "Orbital moments are means over a site's atoms, projected on orthogonalised (Löwdin) atomic orbitals, in second variation, and positive where parallel to the atom's spin.", "The anisotropy field 2|K|/M would be 10.1 T, but no field, magnetic hardness or energy product is given as a value where μ₀M is under 0.2 T.", "The dipolar part is summed over the spin density of the run without spin–orbit coupling. It leaves out each atom's field on itself, taking an atom to be all the points that lie nearest to it.", "In its projected form, r²SCAN sees the spin density only along the direction that is being tested, so a tilt of the spins away from that direction has no exchange field.", "The finest k-mesh has 18,522 points. The directions' energies are summed on it by tetrahedra, which have no smearing but converge more slowly with the k-mesh. The density, the spin and orbital moments and the elements' shares have a Gaussian smearing of 0.1 eV. The PAW data and the cutoff, of 561 eV, are the defaults of the DFT code."]}, "run_times": {"this_property": ["r²SCAN single point (4 atoms, 686 k-points, spin-polarised): 9 s on 4 vCPUs (Intel Xeon).", "NumPy and SciPy, dipolar sum over the spin density: 1 s on 4 vCPUs (Intel Xeon).", "r²SCAN single point with force-theorem magnetic anisotropy, continued from the converged state, 2 runs (4 atoms, 686 k-points, spin-polarised): 63 s (5,488-point k-mesh for the non-self-consistent bands) and 2.0 min (18,522-point k-mesh for the non-self-consistent bands) on 4 vCPUs (Intel Xeon).", "Together these used 13 vCPU-minutes."]}}